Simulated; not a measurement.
{"formula": "K2Na2Sb2F10·3H2O", "space_group": "Cmcm", "property": "Mössbauer parameters", "of": {"nucleus": "121Sb"}, "method": {"name": "r²SCAN", "program": "dft", "known_error": "In our tests its isomer shifts missed 16 measured ones by 0.5 mm/s on average, and its quadrupole couplings missed 83 measured ones of various elements, three of them Sb's, by 10% in the median."}, "notes": ["The parameters are for atoms at rest. Velocities are for the γ ray of 37.13 keV. The coupling is eQVzz, for the ground level's tabulated quadrupole moment Q of −543 mb (Stone, IAEA, INDC(NDS)-0833, 2021).", "The isomer shift is against InSb, from the density at the nucleus by a straight line that is fitted to the measured shifts of 16 sites. In our tests that line put InSb itself at +0.47 mm/s, and not at zero. How well it ranks similar crystals hasn't been tested.", "Spin–orbit coupling is left out, which can move the gradients at and beside Sb. In our tests it moved some heavy elements' by next to nothing, and Bi's in Bi₂Se₃ by over half.", "The remaining notes are on the crystal's structure and ground state.", "The gap in r²SCAN is typically 20 to 30% too narrow, by our tests."], "values": {"sites": {"Sb": {"isomer_shift_mm_per_s": -5.78, "quadrupole_coupling_mm_per_s": 12.15, "Vzz_1e21_V_per_m2": -27.7, "asymmetry": 0.16, "Vzz_axis": "along c (towards a neighbouring F)"}}}, "structure": {"cell": {"a": 8.488, "b": 8.591, "c": 17.303}, "sites": [["K", "8e", 0.2379, 0, 0], ["Na", "8f", 0, 0.2598, 0.1164], ["Sb", "8f", 0, 0.259, 0.6319], ["O", "4c", 0, 0.3223, 0.25], ["O", "8g", 0.2376, 0.0152, 0.25], ["H", "8g", 0.0923, 0.3907, 0.25], ["H", "16h", 0.169, 0.0268, 0.2056], ["F", "8f", 0, 0.0055, 0.6282], ["F", "8f", 0, 0.2149, 0.5185], ["F", "8f", 0, 0.4826, 0.5893], ["F", "16h", 0.2384, 0.2527, 0.6033]], "relaxed_in": "r²SCAN", "starting_structure": "a measured one from the Crystallography Open Database"}, "ground_state": {"method": "r²SCAN", "program": "dft", "energy_above_hull_meV_per_atom": 0, "magnetic_order": "none"}, "notes_on_the_results": {"notes": ["By Löwdin's projections, Sb's valence shell holds 1.73 s and 1.57 p electrons, of which the p orbital along the axis of Vzz holds 0.70 electrons, and the two across it 0.44 each on average. These counts move charge from anions to cations, so they compare only between sites with like neighbours, and to about 0.03 electron. In our tests such counts followed large changes of a gradient, but not always those of about 10%. In a few test crystals an s electron was worth about −19 mm/s of shift, and a p electron +1.", "The remaining notes are on the crystal's structure and ground state.", "The crystal's relaxation began in space group P2_1/m with 50 atoms in the primitive cell, and ended within 0.03 Å of the higher symmetry of space group Cmcm."]}, "run_times": {"this_property": ["r²SCAN single point with electric field gradients (50 atoms, 72 k-points): 19 s on 16 vCPUs (AMD EPYC).", "r²SCAN single point (50 atoms, 72 k-points): 36 s on 16 vCPUs (AMD EPYC).", "Together these used 15 vCPU-minutes."]}}